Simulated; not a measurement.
{"material": "amorphous Sb₃₄Ge₁₅Se₅₁", "nominal_atomic_percent": {"Ge": 15.0, "Sb": 34.0, "Se": 51.0}, "how_its_cells_were_made": "A learned potential (a NEP) cooled 6 melts of about 100 atoms (starting temperature 1200 K) at 0.7 K/ps, under 0.3 GPa, and another, PET-MAD, annealed them. VASP, in r²SCAN+rVV10 without spin, then relaxed each glass's atoms and volume at 0 K. The melts were cooled under a load, which was chosen to bring six trial glasses near their measured densities. So fast a quench leaves more disorder than a real glass has, and the composition may really crystallise or unmix.", "cell": "Number 1 of 6. One cell's values scatter about the glass's.", "atoms_in_the_cell": {"Ge": 15, "Sb": 34, "Se": 51}, "structure": {"method": "A learned potential's quench, last relaxed in r²SCAN+rVV10 by our DFT code.", "cubic_cell_side_angstrom": 14.548, "positions_angstrom": {"Ge": [[8.23, 6.85, 1.02], [9.05, 13.7, 9.07], [0.97, 4.36, 13.67], [10.47, 10.33, 3.29], [14.3, 0.74, 13.29], [10.19, 10.41, 9.78], [5.37, 3.83, 5.2], [6.51, 0.5, 13.25], [6.81, 2.41, 10.19], [6.17, 1.08, 8.06], [4.48, 9.4, 3.54], [2.21, 14.36, 7.41], [13.25, 5.06, 4.35], [5.87, 5.99, 10.03], [11.65, 6.23, 1.85]], "Sb": [[7.07, 9.47, 7.68], [2.79, 7.87, 13.47], [5.5, 12.37, 5.47], [4.67, 13.54, 1.41], [9.6, 2.72, 8.33], [13.14, 3.34, 10.29], [1.93, 1.42, 5.24], [1.12, 6.91, 6.73], [0.01, 5.96, 10.25], [6.64, 11.51, 9.73], [7.6, 9.28, 0.17], [1.3, 7.44, 1.35], [14.18, 13.37, 11.46], [0.54, 12.59, 4.52], [10.64, 7.52, 12.3], [7.83, 10.63, 2.69], [4.78, 9.61, 11.0], [14.42, 2.48, 7.81], [7.06, 4.73, 13.22], [12.56, 0.39, 7.07], [11.41, 8.68, 5.25], [13.54, 9.66, 8.38], [6.58, 2.34, 2.07], [12.85, 7.26, 14.16], [2.14, 12.11, 12.19], [10.17, 10.01, 13.78], [10.86, 2.3, 5.71], [0.64, 9.7, 12.96], [13.65, 12.69, 1.31], [2.73, 11.06, 9.56], [4.65, 13.35, 8.08], [7.4, 6.31, 6.21], [11.34, 14.26, 2.2], [10.43, 14.14, 12.98]], "Se": [[7.87, 11.32, 6.07], [1.44, 1.0, 9.33], [3.9, 10.3, 5.67], [8.19, 0.32, 6.91], [13.01, 7.39, 3.56], [6.86, 7.0, 11.96], [1.86, 5.21, 8.54], [0.79, 0.03, 0.74], [3.11, 7.49, 3.29], [6.57, 14.42, 2.96], [8.6, 1.59, 13.35], [5.02, 1.89, 14.54], [9.56, 6.62, 3.0], [4.83, 6.03, 5.99], [4.85, 3.93, 10.54], [11.91, 4.64, 6.23], [0.69, 12.51, 7.14], [8.65, 11.11, 11.46], [10.81, 12.08, 8.27], [7.72, 5.41, 8.63], [10.95, 0.81, 9.5], [6.2, 5.58, 1.0], [2.85, 13.79, 4.07], [7.72, 3.89, 5.09], [9.51, 5.42, 14.06], [12.81, 12.17, 13.37], [9.27, 8.53, 8.69], [11.03, 4.63, 9.59], [11.8, 9.8, 1.36], [13.97, 0.46, 4.55], [4.44, 7.7, 9.22], [1.12, 10.16, 0.9], [12.55, 4.02, 2.34], [13.22, 7.06, 7.8], [1.23, 8.87, 9.5], [12.05, 1.49, 13.83], [6.22, 12.8, 13.93], [2.21, 5.7, 12.06], [13.19, 4.84, 13.27], [5.53, 0.5, 11.13], [4.59, 10.84, 1.66], [4.48, 2.24, 6.69], [1.29, 2.35, 12.44], [1.88, 4.56, 1.19], [6.73, 8.48, 3.71], [12.1, 9.51, 10.9], [11.12, 12.5, 4.15], [0.99, 4.97, 4.87], [13.62, 9.95, 5.63], [9.62, 13.07, 0.68], [4.37, 3.25, 3.15]]}}, "density": {"method": "The volume that VASP's r²SCAN+rVV10 gave after the learned potential's quench.", "known_error": "It was about 4% under the measured density in 32 chalcogenide glasses and films.", "g_per_cm3": 4.99}, "thermal_conductivity": {"method": "Calculated by the harmonic theory of Allen and Feldman, in r²SCAN+rVV10 without spin, by our plane-wave PAW DFT code. That relaxed the cell's atoms again at its volume, to 0.003 eV/Å, and found its force constants by perturbation theory, at 300 eV and Γ. They were interpolated to 4×4×4 wavevectors, with the long-ranged forces of the Born charges. A mode's diffusivity sums its couplings to the others by the heat flux, and we gave that sum's delta function a Gaussian's standard deviation of 0.35 meV, which is four spacings of the lower half of the modes. The modes have Bose–Einstein statistics, and the structure is frozen at every temperature. Anharmonicity, the long free paths of sound waves, any electrons' heat and a film's interfaces are left out.", "known_error": "It usually reads low, and it failed its check on changes. For about 35 chalcogenide glasses and films at room temperature, it gave a median of about 0.75 of the measured value, and 0.6 to 1.15 for eight in ten. Most bulk selenides read about 0.7, as did Ge₂Sb₂Te₅, the best-measured film, while one laboratory's films and two Te-rich glasses mostly read high. It followed the changes among bulk Ge–Ga–Se glasses, but among like tellurides it did worse than assuming none. Other temperatures are unchecked, and many such glasses soften or crystallise below 600 K.", "at_300_k_w_per_m_k": 0.145, "along_x_y_and_z_at_300_k_w_per_m_k": [0.131, 0.154, 0.149], "by_temperature_w_per_m_k": {"100 K": 0.132, "150 K": 0.139, "200 K": 0.142, "250 K": 0.144, "300 K": 0.145, "400 K": 0.145, "500 K": 0.146, "600 K": 0.146}}, "dielectric_response": {"method": "Perturbation theory in r²SCAN+rVV10 by our DFT code, on one shifted k-point, with the ions' part from the harmonic modes at Γ. One soft mode can dominate that part in a cell.", "known_error": "These weren't checked against measurements, and defect levels in a quenched cell's gap can inflate them. In 99 chalcogenide cells the electronic constant was a median 6% above that of a method in VASP, and the static one 9%. In this cell, the program warned that the k-points may be too few for this response.", "electronic_dielectric_constant": 11.6, "static_dielectric_constant": 20.3, "mean_born_charges_e": {"Ge": 2.36, "Sb": 1.88, "Se": -1.95}}, "run_times": ["r²SCAN+rVV10 relaxation, perturbation theory with a field and Allen–Feldman sums in our DFT code (100 atoms): 1,605 s on 16 vCPUs (AMD EPYC)."]}